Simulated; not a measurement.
{"formula": "Fr3BiO4", "space_group": "P-1", "property": "electric field gradients and quadrupole couplings", "method": {"name": "r²SCAN+rVV10", "program": "dft", "known_error": "In our tests on 74 crystals, 83 quadrupole couplings of various elements lay typically 10% from the measured ones, and within 25% four times in five, though small ones can be far off."}, "notes": ["The gradients are for atoms at rest. Vzz is the tensor's principal value of largest size. A coupling is the size of eQVzz/h, for the isotope's tabulated quadrupole moment Q (Stone, IAEA, INDC(NDS)-0833, 2021, and for Bi arXiv:2503.19488). A site's number counts its element's sites in the structure's order. The gradients are calculated with harder PAW data than usual, which can change the gradients at elements other than Bi by about a tenth.", "Spin–orbit coupling is left out, which can move the gradients at and beside Bi. In our tests it moved some heavy elements' by next to nothing, and Bi's in Bi₂Se₃ by over half.", "The remaining notes are on the crystal's structure and ground state.", "Nearly all the compounds of Fr from which the hull is built are copies of like elements' compounds, so a missing competing phase is likelier than usual.", "The gap in r²SCAN+rVV10 is typically 20 to 30% too narrow, by our tests."], "caution": "Some of these results are doubtful; see the notes after them.", "values": {"sites": {"Fr1": {"Vzz_1e21_V_per_m2": 18.5, "asymmetry": 0.1}, "Fr2": {"Vzz_1e21_V_per_m2": 27.8, "asymmetry": 0.11}, "Fr3": {"Vzz_1e21_V_per_m2": -30.0, "asymmetry": 0.77}, "Bi": {"Vzz_1e21_V_per_m2": -14.2, "asymmetry": 0.85, "Vzz_axis": "at 35° to its shortest bond (to O)", "isotope": "209Bi", "quadrupole_coupling_size_MHz": 145, "highest_NQR_line_MHz": 22.6}, "O1": {"Vzz_1e21_V_per_m2": 12.9, "asymmetry": 0.06, "isotope": "17O", "quadrupole_coupling_size_MHz": 7.97, "highest_NQR_line_MHz": 2.39}, "O2": {"Vzz_1e21_V_per_m2": 13.6, "asymmetry": 0.23, "isotope": "17O", "quadrupole_coupling_size_MHz": 8.39, "highest_NQR_line_MHz": 2.49}, "O3": {"Vzz_1e21_V_per_m2": 9.67, "asymmetry": 0.77, "isotope": "17O", "quadrupole_coupling_size_MHz": 5.98, "highest_NQR_line_MHz": 1.64}, "O4": {"Vzz_1e21_V_per_m2": 14.1, "asymmetry": 0.24, "isotope": "17O", "quadrupole_coupling_size_MHz": 8.72, "highest_NQR_line_MHz": 2.59}}}, "structure": {"cell": {"a": 6.855, "b": 7.598, "c": 8.91, "alpha": 114.5, "beta": 89.3, "gamma": 107.29}, "sites": [["Fr", "2i", 0.1663, 0.2465, 0.4134], ["Fr", "2i", 0.1793, 0.3089, 0.9232], ["Fr", "2i", 0.33, 0.7651, 0.8027], ["Bi", "2i", 0.3536, 0.7745, 0.3397], ["O", "2i", 0.0619, 0.5789, 0.3061], ["O", "2i", 0.3164, 0.8423, 0.1478], ["O", "2i", 0.3272, 0.988, 0.5763], ["O", "2i", 0.5048, 0.4389, 0.7081]], "relaxed_in": "r²SCAN+rVV10", "starting_structure": "a guess, made by putting other elements into another crystal's structure, with its cell estimated from like compounds, by learned potentials and a fit to DFT's volumes"}, "ground_state": {"method": "r²SCAN+rVV10", "program": "dft", "energy_above_hull_meV_per_atom": 0, "magnetic_order": "none"}, "notes_on_the_results": {"notes": ["By Löwdin's projections, Bi's p orbital along the axis of Vzz holds 0.62 electrons, and the two across it 0.61 each on average. These counts move charge from anions to cations, so they compare only between sites with like neighbours, and to about 0.03 electron. In our tests an imbalance of under 0.2 electron followed the gradient poorly.", "Where the asymmetry is near 1, Vzz's sign and axis say little.", "The remaining notes are on the crystal's structure and ground state.", "The crystal's relaxation moved far from the starting structure."]}, "run_times": {"this_property": ["r²SCAN+rVV10 single point with electric field gradients (16 atoms, 120 k-points, 800 eV cutoff): 93 s on 16 vCPUs (Intel Xeon).", "r²SCAN+rVV10 single point (16 atoms, 120 k-points): 23 s on 16 vCPUs (AMD EPYC).", "Together these used 31 vCPU-minutes."]}}